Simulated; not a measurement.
{"formula": "Sc6Ge2BiTe3", "space_group": "C2/m", "property": "electric field gradients and quadrupole couplings", "method": {"name": "r²SCAN", "program": "dft", "known_error": "In our tests on 74 crystals, 83 quadrupole couplings of various elements lay typically 10% from the measured ones, and within 25% four times in five, though small ones can be far off."}, "notes": ["The gradients are for atoms at rest. Vzz is the tensor's principal value of largest size. A coupling is the size of eQVzz/h, for the isotope's tabulated quadrupole moment Q (Stone, IAEA, INDC(NDS)-0833, 2021, and for Bi arXiv:2503.19488). A site's number counts its element's sites in the structure's order. The gradients are calculated with harder PAW data than usual, which can change the gradients at elements other than Bi by about a tenth.", "Spin–orbit coupling is left out, which can move the gradients at and beside Bi and Te. In our tests it moved some heavy elements' by next to nothing, and Bi's in Bi₂Se₃ by over half."], "caution": "Some of these results are doubtful; see the notes after them.", "values": {"sites": {"Sc1": {"Vzz_1e21_V_per_m2": -0.43, "asymmetry": 0.85, "isotope": "45Sc", "quadrupole_coupling_size_MHz": 2.29, "highest_NQR_line_MHz": 0.452}, "Sc2": {"Vzz_1e21_V_per_m2": 0.42, "asymmetry": 0.69, "isotope": "45Sc", "quadrupole_coupling_size_MHz": 2.26, "highest_NQR_line_MHz": 0.459}, "Sc3": {"Vzz_1e21_V_per_m2": -0.53, "asymmetry": 0.0, "isotope": "45Sc", "quadrupole_coupling_size_MHz": 2.83, "highest_NQR_line_MHz": 0.607}, "Ge": {"Vzz_1e21_V_per_m2": -1.04, "asymmetry": 0.67, "isotope": "73Ge", "quadrupole_coupling_size_MHz": 4.92, "highest_NQR_line_MHz": 0.79}, "Bi": {"Vzz_1e21_V_per_m2": 4.12, "asymmetry": 0.05, "Vzz_axis": "at 81° to its shortest bond (to Sc)", "isotope": "209Bi", "quadrupole_coupling_size_MHz": 42.0, "highest_NQR_line_MHz": 7.0}, "Te1": {"Vzz_1e21_V_per_m2": 2.96, "asymmetry": 0.64}, "Te2": {"Vzz_1e21_V_per_m2": 2.28, "asymmetry": 0.04}}}, "structure": {"cell": {"a": 17.926, "b": 4.076, "c": 8.254, "beta": 103.66}, "sites": [["Sc", "4i", 0.1702, 0, 0.1155], ["Sc", "4i", 0.1754, 0, 0.5668], ["Sc", "4i", 0.4862, 0, 0.7435], ["Ge", "4i", 0.3315, 0, 0.6627], ["Bi", "2a", 0, 0, 0], ["Te", "2c", 0, 0, 0.5], ["Te", "4i", 0.3372, 0, 0.1656]], "relaxed_in": "r²SCAN", "starting_structure": "a calculated one from the Alexandria database"}, "ground_state": {"method": "r²SCAN", "program": "dft", "energy_above_hull_meV_per_atom": 15, "magnetic_order": "none"}, "notes_on_the_results": {"notes": ["By Löwdin's projections, Bi's p orbital along the axis of Vzz holds 1.36 electrons, and the two across it 1.35 each on average. These counts move charge from anions to cations, so they compare only between sites with like neighbours, and to about 0.03 electron. In our tests an imbalance of under 0.2 electron followed the gradient poorly.", "At Sc1, Sc2, Sc3, Ge, Te1 and Te2, a coarser mesh of k-points may change the gradient by up to a quarter, or by 0.04 × 10²¹ V/m² where it is small.", "Where the asymmetry is near 1, Vzz's sign and axis say little."]}, "run_times": {"this_property": ["r²SCAN single point with electric field gradients, 2 runs (12 atoms, 800 eV cutoff): 48 s (288 k-points) and 95 s (756 k-points) on 16 vCPUs (AMD EPYC).", "r²SCAN single point (12 atoms, 288 k-points): 27 s on 16 vCPUs (AMD EPYC).", "Together these used 45 vCPU-minutes."]}}